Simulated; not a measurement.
{"material": "amorphous Ge₁₄Se₅₆Te₃₀", "family": "selector and phase-change alloys", "design": {"base": "Se", "second": "Ge", "second_percent": 14, "third": "Te", "third_percent": 30, "fourth": null, "fourth_percent": 0}, "nominal_atomic_percent": {"Ge": 14.0, "Se": 56.0, "Te": 30.0}, "method": "One cell of this glass, which learned potentials quenched from the melt and DFT then relaxed. One cell's values scatter about the glass's. The melts were cooled under a load, which was chosen to bring six trial glasses near their measured densities. So fast a quench leaves more disorder than a real glass has, and the composition may really crystallise or unmix. VASP then calculated the cells in r²SCAN+rVV10 at one k-point, without spin. A cell counts as relaxed if no force is over 0.15 eV/Å. A learned potential proposes how the ions follow a strain or a field, and directions in which it slides are pinned. That can leave one cell's modulus a fifth too high. The moduli are Voigt's averages, an upper bound. Neighbours are counted within 0.4 Å of the sum of their covalent radii but not across four-membered rings, and their means are over the atoms. The mean bond length averages each kind of bond's median. The formation energy is from the elements' crystals and molecules, whose runs had their own cutoff and k-meshes, with no correction. The electrons' responses are plain r²SCAN's. The spectrum is of independent electrons on a finer mesh, with the empty bands raised by HSE06's shift. Tauc's line is fitted where α is 100,000 to 400,000 per cm. The index is at 1550 nm, from that spectrum alone. The index leaves out the defects' absorption, below the Tauc gap or under 0.25 eV in r²SCAN. A nearly gapless cell's index can be a fifth from the others'.", "check_against_measurements": {"summary": "Against measurements on chalcogenide films and glasses, this method's mean error, and its root-mean-square error in a change, were: density 3% low and 4% (32 cases, and 1 with no value); Young's modulus 14% low and 20% (32 cases); index 7% high and 11% (18 cases); dielectric constant κ 4% high and 24% (8 cases, and 2 with no value); Tauc gap 22% low and 29% (27 cases). Over amorphous materials of all sorts, they were 1% high and 2% for 50 bond lengths, and 1% high and 13% for 53 coordination numbers. Between like materials the Tauc gap did no better than predicting no change. There were too few cases to judge dielectric constant κ. No formation energy or thermal conductivity was compared.", "properties": {"density": {"bar": "met", "least_change_taken_as_resolved": "10%"}, "Young's modulus": {"bar": "missed, with an error in a change of 20%, against a bar of 13% and 44% for predicting no change", "least_change_taken_as_resolved": "22%"}, "refractive index": {"bar": "missed, with an error in a change of 11%, against a bar of 3.5% and 22% for predicting no change", "least_change_taken_as_resolved": "13%"}, "mean bond length": {"bar": "missed, with an error in a change of 2.7% among films, against a bar of 2% and 22% for predicting no change", "least_change_taken_as_resolved": "4%"}, "mean coordination number": {"bar": "missed, with an error in a change of 13% (15% among films), against a bar of 10% and 69% for predicting no change", "least_change_taken_as_resolved": "17%"}}, "failed": {"Tauc gap, between like materials": "an error in a change of 29%, against a bar of 9% and 24% for predicting no change"}}, "atoms_in_the_cell": {"Ge": 14, "Se": 56, "Te": 30}, "density_g_per_cm3": 4.837, "youngs_modulus_gpa": 16.882, "mean_coordination": 2.36, "mean_bond_length_angstrom": 2.496, "formation_energy_ev_per_atom": -0.038, "static_dielectric_constant": 19.491, "refractive_index": 3.18, "tauc_gap_ev": 1.013, "bulk_modulus_gpa": 15.307, "shear_modulus_gpa": 6.413, "electronic_dielectric_constant": 10.033, "hse06_gap_between_levels_at_gamma_ev": 0.791, "failures": [], "structure_from_the_learned_potential": {"cubic_cell_side_angstrom": 14.688, "positions_angstrom": {"Ge": [[3.346, 10.005, 6.921], [9.671, 4.644, 10.522], [13.937, 10.167, 11.582], [2.821, 7.666, 2.827], [9.931, 5.118, 2.147], [0.776, 10.187, 4.391], [14.207, 6.922, 4.561], [12.624, 12.642, 5.067], [9.213, 3.096, 7.622], [7.033, 12.799, 10.569], [10.254, 11.061, 11.204], [11.186, 5.099, 5.347], [9.641, 1.886, 0.776], [11.286, 7.645, 10.695]], "Se": [[13.285, 7.473, 6.729], [13.987, 9.64, 13.901], [1.137, 11.143, 10.68], [3.696, 9.892, 9.274], [0.119, 12.449, 4.021], [11.023, 7.211, 1.996], [7.946, 8.167, 4.216], [6.331, 13.652, 8.469], [1.006, 9.608, 6.688], [4.39, 6.259, 7.257], [2.165, 7.421, 0.566], [10.305, 4.735, 12.771], [13.884, 8.853, 3.214], [13.828, 5.52, 13.765], [10.315, 7.124, 12.836], [9.596, 14.628, 2.117], [7.652, 5.726, 9.812], [6.641, 10.529, 11.158], [13.062, 4.966, 3.853], [8.025, 5.23, 7.545], [12.459, 11.954, 11.093], [6.259, 3.067, 11.448], [4.422, 4.698, 2.048], [13.58, 8.164, 10.433], [11.056, 7.386, 6.004], [11.365, 3.416, 1.347], [5.642, 13.736, 12.26], [8.05, 1.618, 6.308], [9.156, 4.534, 4.305], [8.817, 10.884, 6.581], [7.348, 13.616, 4.782], [2.899, 10.002, 3.335], [12.114, 0.277, 5.134], [1.799, 6.308, 4.511], [10.883, 11.444, 3.968], [4.899, 8.415, 6.089], [4.538, 3.23, 7.622], [9.973, 9.331, 9.598], [5.107, 1.393, 4.024], [9.488, 2.388, 9.872], [10.05, 1.238, 13.2], [0.016, 2.12, 1.607], [7.44, 11.752, 0.643], [7.521, 2.964, 1.036], [9.376, 13.2, 10.623], [5.05, 6.791, 2.932], [12.538, 11.787, 7.272], [9.77, 10.283, 13.357], [11.533, 3.427, 6.97], [11.436, 5.713, 9.359], [7.926, 5.389, 0.955], [2.758, 14.457, 14.46], [2.715, 1.145, 10.608], [13.965, 0.571, 6.551], [3.959, 12.153, 6.095], [1.554, 2.558, 4.872]], "Te": [[2.329, 6.461, 8.693], [8.732, 8.34, 1.838], [0.339, 4.808, 11.612], [2.953, 10.639, 12.785], [6.53, 1.293, 13.244], [13.642, 2.618, 10.755], [0.821, 5.217, 0.932], [3.475, 13.525, 9.84], [8.593, 13.628, 7.006], [3.864, 13.032, 1.627], [9.844, 12.653, 0.102], [2.62, 0.464, 4.003], [7.311, 10.882, 4.55], [2.081, 13.301, 7.414], [13.372, 13.842, 8.629], [6.542, 13.93, 1.75], [6.227, 9.481, 8.876], [4.23, 6.731, 11.704], [0.936, 11.526, 14.438], [11.822, 11.216, 1.611], [2.217, 2.454, 7.418], [0.501, 4.786, 7.533], [3.974, 4.042, 12.189], [4.874, 3.818, 4.491], [13.547, 14.587, 1.293], [4.695, 9.638, 0.325], [6.048, 7.776, 13.522], [0.419, 0.554, 11.796], [12.339, 14.608, 13.5], [2.352, 2.2, 0.381]]}}, "structure_relaxed_by_dft": {"cubic_cell_side_angstrom": 14.708, "positions_angstrom": {"Ge": [[3.448, 10.192, 6.786], [9.704, 4.529, 10.512], [13.803, 10.246, 11.585], [2.872, 7.749, 2.781], [10.002, 5.106, 2.122], [0.817, 10.23, 4.369], [14.318, 6.969, 4.528], [12.586, 12.611, 5.025], [9.311, 3.028, 7.564], [6.83, 12.727, 10.62], [10.114, 11.035, 11.216], [11.254, 5.16, 5.336], [9.839, 1.816, 0.748], [11.189, 7.626, 10.712]], "Se": [[13.469, 7.526, 6.725], [13.881, 9.695, 13.908], [1.002, 11.253, 10.721], [3.684, 10.134, 9.17], [0.056, 12.468, 3.994], [11.109, 7.192, 1.915], [8.14, 8.287, 4.118], [6.079, 13.669, 8.536], [1.132, 9.609, 6.643], [4.198, 5.773, 7.432], [2.192, 7.426, 0.526], [10.434, 4.659, 12.746], [13.935, 8.884, 3.194], [13.78, 5.603, 13.909], [10.126, 7.029, 12.786], [9.678, 14.575, 2.061], [7.596, 5.437, 9.78], [6.479, 10.461, 11.24], [13.156, 4.997, 3.874], [8.188, 5.192, 7.51], [12.299, 11.99, 10.989], [6.316, 2.91, 11.648], [4.465, 4.846, 1.886], [13.478, 8.197, 10.479], [11.212, 7.423, 6.065], [11.474, 3.349, 1.537], [5.477, 13.654, 12.361], [7.996, 1.588, 6.299], [9.152, 4.798, 4.326], [8.594, 10.824, 6.868], [7.465, 13.549, 4.77], [2.916, 10.093, 3.238], [12.086, 0.24, 5.029], [1.912, 6.403, 4.51], [10.872, 11.323, 3.975], [5.138, 8.736, 6.066], [4.363, 3.512, 8.121], [9.816, 9.284, 9.63], [5.2, 1.396, 3.874], [9.646, 2.269, 9.786], [10.51, 1.395, 13.191], [0.067, 2.181, 1.651], [7.369, 11.54, 0.515], [7.7, 2.847, 1.048], [9.17, 13.165, 10.703], [5.123, 6.899, 2.86], [12.52, 11.776, 7.246], [9.81, 10.179, 13.363], [11.594, 3.378, 6.85], [11.393, 5.721, 9.339], [8.018, 5.215, 0.853], [2.745, 14.551, 14.459], [2.841, 1.223, 10.601], [13.954, 0.531, 6.444], [3.708, 12.392, 5.921], [1.763, 2.758, 5.006]], "Te": [[2.251, 6.425, 8.941], [8.841, 8.353, 1.717], [0.386, 4.942, 11.81], [2.806, 10.667, 12.739], [6.557, 1.05, 13.349], [13.811, 2.777, 10.767], [0.824, 5.285, 0.983], [3.451, 13.511, 9.866], [8.52, 13.762, 7.108], [3.686, 13.103, 1.676], [9.806, 12.586, 0.114], [2.661, 0.615, 4.055], [7.172, 10.849, 4.864], [1.908, 13.281, 7.508], [13.285, 13.903, 8.533], [6.394, 13.629, 1.797], [6.137, 9.372, 8.893], [4.661, 6.658, 11.713], [0.834, 11.556, 14.439], [11.762, 11.141, 1.608], [2.051, 2.528, 7.58], [0.405, 4.948, 7.562], [4.076, 4.045, 12.377], [5.183, 3.844, 4.173], [13.612, 0.002, 1.323], [4.7, 9.787, 0.271], [6.2, 7.88, 13.637], [0.509, 0.625, 11.701], [12.527, 14.498, 13.492], [2.375, 2.272, 0.376]]}}, "run_times": ["melt and quench on a learned NEP in LAMMPS, and an anneal on PET-MAD-S 1.6, 6 runs (100 atoms): 1,180 to 1,539 s each on 4 vCPUs (AMD EPYC).", "r²SCAN+rVV10 relaxation in VASP, 6 runs (100 atoms): 1,132 to 3,291 s each on 16 vCPUs (AMD EPYC).", "r²SCAN response to a field in VASP, 4 runs (100 atoms): 2,222 to 3,519 s each on 16 vCPUs (AMD EPYC, Intel Xeon).", "r²SCAN+rVV10 force constants in VASP, 4 runs (100 atoms): 820 to 1,052 s each on 16 vCPUs (AMD EPYC, Intel Xeon).", "r²SCAN+rVV10 elastic constants in VASP, 6 runs (100 atoms): 869 to 1,839 s each on 16 vCPUs (AMD EPYC).", "HSE06 levels in VASP, 4 runs (100 atoms): 226 to 314 s each on 16 vCPUs (AMD EPYC).", "r²SCAN optical spectrum in VASP, 4 runs (100 atoms): 583 to 1,166 s each on 16 vCPUs (AMD EPYC)."]}